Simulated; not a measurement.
{"formula": "PtSe2", "space_group": "P-3m1", "property": "Bader charges", "method": {"name": "r²SCAN+rVV10, with Bader's analysis of the density", "program": "our DFT code", "known_error": "In our tests on over 100 crystals, our DFT code's and VASP's mean charges of an element differed by 0.01 e in the median, and by about 0.3 e at most, in perchlorates, where our DFT code's match a calculation with all the electrons."}, "notes": ["A Bader charge is not an oxidation state: in a salt it's usually smaller, and in an alloy it also counts how the atoms share the space.", "Our own script averages the atoms' charges, and gives any maximum of the density on a bond between two like atoms of a non-metal or metalloid to those atoms.", "Electrons between the atoms, as in an electride, count as an atom's unless the density has a maximum there.", "The values leave out spin–orbit coupling."], "caution": "The crystal's structure or ground state is in some doubt; see the notes after the results.", "structure": {"cell": {"a": 3.729, "c": 5.27}, "sites": [["Pt", "1a", 0, 0, 0], ["Se", "2d", "1/3", "2/3", 0.2465]], "relaxed_in": "r²SCAN+rVV10", "starting_structure": "a calculated one from the Open Quantum Materials Database"}, "values": {"mean_charges_e": {"Pt": 0.16, "Se": -0.08}, "mean_basin_volumes_Å3": {"Pt": 17.9, "Se": 22.8}}, "ground_state": {"method": "r²SCAN+rVV10", "program": "our DFT code", "energy_above_hull_meV_per_atom": 0, "magnetic_order": "none"}, "notes_on_the_results": {"notes": ["The remaining notes are on the crystal's structure and ground state.", "The crystal's relaxation moved far from the starting structure.", "The crystal's relaxation began in space group C2/m with 3 atoms in the primitive cell, and ended within 0.03 Å of the higher symmetry of space group P-3m1."]}, "run_times": {"this_property": ["Our DFT code, r²SCAN+rVV10 single point with Bader charges (3 atoms, 3,456 k-points): 13 s on 16 vCPUs (AMD EPYC)."]}}